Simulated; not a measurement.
{"formula": "Y2AgF7", "space_group": "R-3m", "property": "Seebeck coefficient against doping and temperature", "of": {"carriers": "holes"}, "method": {"name": "Boltzmann equation at a constant relaxation time, on r²SCAN's bands with spin–orbit coupling", "program": "The DFT code and BoltzTraP2 26.3.1", "known_error": "In our only tests with gaps over 1 eV in r²SCAN, on three oxides and TiCoSb, whose gaps reach 2.2 eV, it fell short of all 14 measured coefficients, typically by a third. Our checks add no k-points between the lines that a note describes, so a value can occasionally be off by several times what they show, above all where many bands cross near an edge, as in a supercell."}, "notes": ["Each mass is that of one parabolic band with as many holes and the same conductivity or Seebeck coefficient.", "While one sign of carrier conducts, the coefficient depends on how the relaxation time changes with energy, and not on its length. The second set of values has scattering in proportion to the density of states, which in doped crystals missed measurements by more, nearly always falling short, and sometimes had the wrong sign.", "Doping only moves the Fermi level in the static crystal's bands, which is crude at 10²¹ per cm³. Phonon drag and polarons are left out, and whether the crystal can be so doped or so heated isn't calculated.", "The remaining notes are on the crystal's structure and ground state.", "r²SCAN puts Cu's and Ag's filled d levels too high, so such a compound's gap is typically 1 to 2 eV too narrow, and can close."], "caution": "Some of these results are doubtful; see the notes after them.", "structure": {"cell": {"a": 3.937, "c": 32.615}, "sites": [["Ag", "3a", 0, 0, 0], ["Y", "6c", 0, 0, 0.4331], ["F", "3b", 0, 0, 0.5], ["F", "6c", 0, 0, 0.0848], ["F", "6c", 0, 0, 0.2194], ["F", "6c", 0, 0, 0.3672]], "relaxed_in": "r²SCAN", "starting_structure": "a calculated one, made by putting other elements into a structure from the Materials Project or the Crystallography Open Database and relaxing it with the learned potential PET-OMat"}, "values": {"net_doping_per_cm3": [1e+18, 1e+19, 1e+20, 1e+21], "seebeck_coefficient_microvolt_per_K": {"300 K": [710, 511, 314, 134], "600 K": [804, 606, 408, 218], "900 K": [843, 644, 446, 250]}, "seebeck_coefficient_with_scattering_by_density_of_states_microvolt_per_K": {"300 K": [674, 476, 278, 84], "600 K": [758, 559, 362, 172], "900 K": [810, 612, 414, 221]}, "seebeck_coefficient_by_axis_microvolt_per_K": {"a": {"300 K": [710, 511, 314, 134], "600 K": [804, 606, 408, 218], "900 K": [843, 644, 446, 249]}, "c": {"300 K": [629, 431, 236, 99], "600 K": [797, 599, 404, 240], "900 K": [924, 726, 529, 346]}}, "conductivity_over_relaxation_time_1e18_per_ohm_m_s": {"300 K": [0.0028, 0.028, 0.27, 2.3], "600 K": [0.0019, 0.019, 0.19, 1.7], "900 K": [0.0015, 0.015, 0.15, 1.4]}, "conductivity_over_relaxation_time_by_axis_1e18_per_ohm_m_s": {"a": {"300 K": [0.0041, 0.041, 0.41, 3.4], "600 K": [0.0028, 0.028, 0.28, 2.6], "900 K": [0.0022, 0.022, 0.22, 2.1]}, "c": {"300 K": [5.2e-06, 5.2e-05, 0.00047, 0.0022], "600 K": [2.3e-06, 2.3e-05, 0.00023, 0.0019], "900 K": [2.2e-06, 2.2e-05, 0.00022, 0.0021]}}, "fermi_level_below_the_valence_band_top_eV": {"300 K": [-0.16, -0.1, -0.04, 0.03], "600 K": [-0.38, -0.26, -0.14, -0.01], "900 K": [-0.62, -0.44, -0.26, -0.07]}, "conductivity_mass_in_electron_masses": {"300 K": [10, 10, 10, 13], "600 K": [15, 15, 15, 16], "900 K": [19, 19, 19, 20]}, "seebeck_mass_in_electron_masses": {"300 K": [5.3, 5.3, 5.3, 5.2], "600 K": [5.5, 5.5, 5.6, 5.6], "900 K": [5.0, 5.0, 5.0, 4.9]}, "highest_power_factor_over_relaxation_time_1e10_W_per_m_K2_s": {"300 K": 4.2, "600 K": 8.1, "900 K": 8.6}, "doping_at_that_power_factor_per_cm3": {"300 K": 6e+20, "600 K": 1e+21, "900 K": 1e+21}, "seebeck_coefficient_at_that_power_factor_microvolt_per_K": {"300 K": 168, "600 K": 218, "900 K": 250}, "gap_of_these_bands_eV": 2.99}, "ground_state": {"method": "r²SCAN", "program": "dft", "energy_above_hull_meV_per_atom": 64, "magnetic_order": "none"}, "notes_on_the_results": {"notes": ["The holes are so heavy that they may hop rather than move in bands, which the calculation assumes.", "The bands have a gap of 2.99 eV, against a gap of 3.13 eV without spin–orbit coupling.", "Within 0.3 eV of their top, the valence bands have maxima at the zone-boundary point k = (0, 0, 1.5) (one valley) and at the zone-boundary point k = (0, 0, 1.5) (one valley, 0.16 eV lower). Here k is in the reciprocal axes of the conventional cell. Valleys with a barrier of under 15 meV between them count as one. Where two bands cross, the interpolation can make the crossing look like a valley.", "The sums count the calculated bands' states within 1.2 eV of the band edges, with BoltzTraP2's limit on the Fermi function's argument (fd._FD_XMAX) set to 60. For the second set, our script finds the mean squared velocity at each energy in bins of 0.005 meV, on up to eight randomly shifted k-meshes.", "BoltzTraP2 interpolated the bands from 344 k-points that symmetry leaves distinct, and misses further points near the edges by about 1 meV. The crystal's lattice planes lie up to 10.9 Å apart, so each k-point near a band edge was put on a line of 16 across the zone, at right angles to those planes. As a check, the sums were repeated with lines of half as many, and with a Fourier series that is smoother from one line to the next, each time with other random shifts. That changes the given tables of Seebeck coefficients and conductivities by 4% or less, with a coefficient's size taken as at least 86 μV/K and at most 500.", "The values without an axis are for grains of all orientations side by side. It can conduct under 5% as well along c as it does at best, so the coefficient there is of little use.", "The highest power factor is sought among the dopings of 10¹⁷ to 10²¹ per cm³ that give the coefficient the carriers' own sign, and leave the Fermi level within 0.5 eV of the gap. At 600 and 900 K it is still rising at one of those limits."]}, "run_times": {"this_property": ["r²SCAN+SOC single point with band energies, 2 runs (10 atoms, 100 k-points): 7 s (bands at 37 k-points) and 9 s (bands at 42 k-points) on 16 vCPUs.", "r²SCAN+SOC single point with band energies, 2 runs (10 atoms, 100 k-points): 56 s (bands at 148 k-points) and 62 s (bands at 147 k-points) on 4 vCPUs (Intel Xeon).", "BoltzTraP2, band interpolation and Boltzmann transport, 3 runs (10 atoms, 6 bands): from 11 s (176 irreducible k-points) to 16 s (344 irreducible k-points) on 4 vCPUs (AMD EPYC), summing to 39 s.", "BoltzTraP2, band interpolation and search for valleys (10 atoms, 6 bands, 55 irreducible k-points): 3 s on 4 vCPUs (AMD EPYC).", "Together these used 15 vCPU-minutes."]}}